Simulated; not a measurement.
{"formula": "Mg2SnSiN4", "space_group": "I-42m", "property": "Raman spectrum", "method": {"name": "harmonic modes at Γ, from force constants, Born charges and Raman tensors by perturbation theory in r²SCAN, with Placzek's formula for a powder's areas at 532 nm and 300 K, off resonance", "program": "The DFT code, with our own scripts for the modes, their symmetries and their areas", "known_error": "In our tests on 40 insulators, half of 110 measured Raman lines were met within 1.4%, and nine in ten within 7%; the line of largest area was the one that is measured strongest in 8 of 10 crystals (whose spectra we took from memory), and no efficiency was set against a measured one."}, "notes": ["Strongest means of largest area. Widths aren't calculated, and a narrow line may stand taller.", "Only a few kinds of bond are examined in naming a mode's motion, so it may also stretch others.", "Stability away from Γ wasn't calculated.", "The values leave out spin–orbit coupling.", "The remaining notes are on the crystal's structure and ground state.", "The gap in r²SCAN is typically 20 to 30% too narrow, by our tests."], "caution": "Some of these results are doubtful; see the notes after them.", "structure": {"cell": {"a": 4.511, "c": 9.482}, "sites": [["Mg", "4d", 0, 0.5, 0.25], ["Sn", "2a", 0, 0, 0], ["Si", "2b", 0, 0, 0.5], ["N", "8i", 0.2196, 0.2196, 0.3866]], "relaxed_in": "r²SCAN", "starting_structure": "a calculated one from the Alexandria database"}, "values": {"lines_allowed_by_symmetry": 14, "strongest_line_cm-1": 623, "strongest_line_percent_of_area": 69, "strongest_line_efficiency_1e-9_per_cm_per_sr": 640, "total_efficiency_1e-9_per_cm_per_sr": 930, "lines": [{"frequency_cm-1": 212, "symmetry": "E", "area_percent_of_strongest": 4, "kinetic_energy_and_motion": "Mg 43%, Sn 38%, N 19%"}, {"frequency_cm-1": 231, "symmetry": "B2", "area_percent_of_strongest": 5, "kinetic_energy_and_motion": "Sn 47%, Si 28%, N 15%"}, {"frequency_cm-1": 322, "symmetry": "B1", "area_percent_of_strongest": "<1", "kinetic_energy_and_motion": "Mg 88%"}, {"frequency_cm-1": 363, "symmetry": "E", "area_percent_of_strongest": "<1", "kinetic_energy_and_motion": "Mg 84%"}, {"frequency_cm-1": 418, "symmetry": "E", "area_percent_of_strongest": 6, "kinetic_energy_and_motion": "Si 38%, Mg 29%, N 23%"}, {"frequency_cm-1": 471, "symmetry": "B2", "area_percent_of_strongest": "<1", "kinetic_energy_and_motion": "Mg 71%, Si 17%; stretches Mg–N"}, {"frequency_cm-1": 530, "symmetry": "E", "area_percent_of_strongest": 2, "kinetic_energy_and_motion": "N 79%, Mg 15%; turns SiN₄ groups"}, {"frequency_cm-1": 575, "symmetry": "E", "area_percent_of_strongest": 8, "kinetic_energy_and_motion": "N 78%; bends SiN₄ groups"}, {"frequency_cm-1": 610, "symmetry": "B1", "area_percent_of_strongest": "<1", "kinetic_energy_and_motion": "N 88%; bends SiN₄ groups"}, {"frequency_cm-1": 623, "symmetry": "A1", "area_percent_of_strongest": 100, "kinetic_energy_and_motion": "N 100%; bends SiN₄ groups"}, {"frequency_cm-1": 624, "symmetry": "B2", "area_percent_of_strongest": 8, "kinetic_energy_and_motion": "N 83%; bends SiN₄ groups"}, {"frequency_cm-1": 732, "symmetry": "E", "area_percent_of_strongest": 2, "kinetic_energy_and_motion": "N 70%, Si 29%; stretches Si–N antisymmetrically"}, {"frequency_cm-1": 767, "symmetry": "A1", "area_percent_of_strongest": 9, "kinetic_energy_and_motion": "N 100%; stretches Si–N symmetrically"}, {"frequency_cm-1": 779, "symmetry": "B2", "area_percent_of_strongest": "<1", "kinetic_energy_and_motion": "N 68%, Si 32%; stretches Si–N antisymmetrically"}], "optical_modes_by_where_symmetry_allows_them": {"Raman": "2A1 + 2B1", "Raman and infrared": "4B2 + 6E", "neither Raman nor infrared": "A2"}, "mean_electronic_permittivity": 4.94}, "ground_state": {"method": "r²SCAN", "program": "dft", "energy_above_hull_meV_per_atom": 74, "magnetic_order": "none"}, "notes_on_the_results": {"notes": ["In the vibration at 623 cm⁻¹, with the largest move of an atom taken as 0.1 Å, the first-order changes of length include +0.04 Å for Mg–N (2.06 Å long) and −0.09 Å for Sn–N (2.09 Å long).", "With a least direct gap of only 2.35 eV in r²SCAN, the Raman strengths are rough, and in our test a gap of 1.2 eV gave ZnO the wrong strongest line. They grow fast as a gap narrows, so any error in the gap shows in them, and a laser of 2.33 eV that is near the real gap, or above it, gives other strengths, by resonance.", "Polar modes are given at their transverse frequencies, with only the Raman area that is scattered within about 15 cm⁻¹ of those. Their longitudinal and oblique waves scatter at other frequencies, up to 864 cm⁻¹, and are left out of the lines, the total and the shares."]}, "run_times": {"this_property": ["r²SCAN DFPT Γ-point phonons, permittivity and Born charges with their ground state (8 atoms, 147 k-points, further k-points of its own for the field's response): 53 s on 4 vCPUs (Intel Xeon Platinum 8259CL).", "r²SCAN DFPT Raman tensors and χ⁽²⁾ with their ground state (8 atoms, 5×5×5 k-mesh, 8×8×8 k-mesh for the density and further k-points of its own for the field's response): 43 s on 16 vCPUs (AMD EPYC).", "Together these used 15 vCPU-minutes."]}}